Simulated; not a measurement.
{"formula": "Ti4SiN3", "space_group": "P6_3/mmc", "property": "Bader charges", "method": {"name": "r²SCAN, with Bader's analysis of the density", "program": "our DFT code", "known_error": "In our tests on over 100 crystals, our DFT code's and VASP's mean charges of an element differed by 0.01 e in the median, and by about 0.3 e at most, in perchlorates, where our DFT code's match a calculation with all the electrons."}, "notes": ["Sites are numbered by element in the order of the structure's list, and are given only where an element's atoms differ by 0.05 e or more.", "A Bader charge is not an oxidation state: in a salt it's usually smaller, and in an alloy it also counts how the atoms share the space.", "Our own script averages the atoms' charges, and gives any maximum of the density on a bond between two like atoms of a non-metal or metalloid to those atoms.", "Electrons between the atoms, as in an electride, count as an atom's unless the density has a maximum there."], "structure": {"cell": {"a": 2.99, "c": 22.506}, "sites": [["Ti", "4e", 0, 0, 0.1604], ["Ti", "4f", "1/3", "2/3", 0.0552], ["Si", "2c", "1/3", "2/3", 0.25], ["N", "2a", 0, 0, 0], ["N", "4f", "1/3", "2/3", 0.6088]], "relaxed_in": "r²SCAN", "starting_structure": "a calculated one from the Open Quantum Materials Database"}, "values": {"mean_charges_e": {"Ti": 1.66, "Si": -1.13, "N": -1.84}, "charges_of_unlike_sites_e": {"Ti1": 1.5, "Ti2": 1.82}, "mean_basin_volumes_Å3": {"Ti": 8.4, "Si": 19.9, "N": 11.2}}, "ground_state": {"method": "r²SCAN", "program": "our DFT code", "energy_above_hull_meV_per_atom": 32, "magnetic_order": "none"}, "run_times": {"this_property": ["Our DFT code, r²SCAN single point with Bader charges (16 atoms, 867 k-points): 10 s on 16 vCPUs (AMD EPYC)."]}}